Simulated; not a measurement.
{"formula": "BaHfTe3", "space_group": "Pnma", "property": "Bader charges", "method": {"name": "r²SCAN+rVV10, with Bader's analysis of the density", "program": "our DFT code", "known_error": "In our tests on over 100 crystals, our DFT code's and VASP's mean charges of an element differed by 0.01 e in the median, and by about 0.3 e at most, in perchlorates, where our DFT code's match a calculation with all the electrons."}, "notes": ["Sites are numbered by element in the order of the structure's list, and are given only where an element's atoms differ by 0.05 e or more.", "A Bader charge is not an oxidation state: in a salt it's usually smaller, and in an alloy it also counts how the atoms share the space.", "Our own script averages the atoms' charges, and gives any maximum of the density on a bond between two like atoms of a non-metal or metalloid to those atoms.", "The values leave out spin–orbit coupling.", "The remaining notes are on the crystal's structure and ground state.", "The ground state's band edges weren't searched for again with spin–orbit coupling, so its gap with that may be too wide. The ground state's two gaps alone don't show whether spin–orbit coupling has inverted the bands."], "caution": "The crystal's structure or ground state is in some doubt; see the notes after the results.", "structure": {"cell": {"a": 9.7, "b": 4.279, "c": 16.023}, "sites": [["Ba", "4c", 0.0666, 0.25, 0.1743], ["Hf", "4c", 0.3377, 0.25, 0.9425], ["Te", "4c", 0.2129, 0.25, 0.7855], ["Te", "4c", 0.3356, 0.25, 0.5053], ["Te", "4c", 0.4726, 0.25, 0.1069]], "relaxed_in": "r²SCAN+rVV10", "starting_structure": "a calculated one from the Alexandria database"}, "values": {"mean_charges_e": {"Ba": 1.4, "Hf": 1.86, "Te": -1.09}, "charges_of_unlike_sites_e": {"Te1": -1.13, "Te2": -1.09, "Te3": -1.04}, "mean_basin_volumes_Å3": {"Ba": 27.8, "Hf": 15.2, "Te": 41.1}}, "ground_state": {"method": "r²SCAN+rVV10", "program": "our DFT code", "energy_above_hull_meV_per_atom": 0, "magnetic_order": "none"}, "notes_on_the_results": {"notes": ["The remaining notes are on the crystal's structure and ground state.", "In r²SCAN+rVV10, a gap as narrow as this crystal's is often half the real one, or less."]}, "run_times": {"this_property": ["Our DFT code, r²SCAN+rVV10 single point with Bader charges (20 atoms, 60 k-points): 28 s on 16 vCPUs (AMD EPYC)."]}}